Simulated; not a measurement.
{"formula": "C22H24N2O8", "space_group": "P-1", "property": "relaxed structure and formation energy", "method": {"name": "r²SCAN+rVV10", "program": "dft", "known_error": "On molecular and organic crystals with hydrogen in our tests, none with a Hubbard U, it put 14 formation energies 0.1 eV per atom below their measured enthalpies, and made volumes 5% too small, on average. Its competing phases and elements may have used any of our builds. Put on one zero, their energies agreed within 0.13 meV per atom in nine of ten, but about one magnetic run in fifty ended in another state."}, "notes": ["The hull is built from a list of measured and predicted phases of these elements, in the same method. Most of those were relaxed by a learned potential and then loosely by DFT, which in a few left the potential's cell as it was.", "The formation energy leaves out zero-point energy, which matters with so much hydrogen.", "The cohesive energy is relative to free atoms, and not to free molecules.", "An organic compound can lie far above the hull and still keep, since its bonds change only over high barriers.", "The groups are judged by their atoms' distances, and leave out bonds to metals.", "A label such as C1 counts that element's sites, in the structure's order.", "The formation energy is relative to graphite, H₂ molecules, O₂ molecules and N₂ molecules.", "Our list of phases has no other structure of this formula, so none was compared.", "In a crystal of molecules, the gap in r²SCAN+rVV10 was typically 35 to 45% narrower than by G₀W₀ in our tests."], "values": {"formation_energy_eV_per_atom": -0.368, "energy_above_hull_meV_per_atom": 156, "cohesive_energy_eV_per_atom": 4.98, "band_gap_eV": 2.05, "gap_is_direct": true, "least_direct_gap_eV": 2.05, "density_g_per_cm3": 1.48, "volume_Å3_per_atom": 8.92, "magnetic_order": "none", "covalent_groups_of_non_metals_per_formula_unit": {"C5H8O4": 2, "C12H8N2": 1}, "dimensions_of_bonding": 0, "is_polar": false, "nearest_neighbours_Å": {"H–O": 1.01, "C–H": 1.08, "C–O": 1.22, "C–N": 1.34}, "neighbours": {"C1 and C9": "2 O at 1.22 to 1.32 Å (124° apart) and 1 C at 1.49 to 1.50 Å", "C2, C3, C6 and C10": "1 H at 1.08 to 1.09 Å and 2 C at 1.37 to 1.42 Å (C–C–C 120 to 121°)", "C4, C5 and C8": "2 H at 1.09 to 1.10 Å (105 to 106° apart) and 2 C at 1.49 to 1.52 Å (C–C–C 110 to 115°)", "C7 and C11": "1 N at 1.34 Å and 2 C at 1.42 to 1.44 Å", "H1, H2, H3, H5, H6, H7, H9, H10, H11 and H12": "1 C at 1.08 to 1.10 Å", "H4": "1 O at 1.02 Å, facing 1 N at 1.68 Å (O–H···N 166°)", "H8": "1 O at 1.01 Å, facing 1 O at 1.57 Å (O–H···O 177°)", "O1 and O4": "1 H at 1.01 to 1.02 Å and 1 C at 1.31 to 1.32 Å", "O2 and O3": "1 C at 1.22 to 1.23 Å", "N": "2 C at 1.34 Å (119° apart)"}, "lowest_mixture_of_other_formulas": [{"formula": "C", "share_of_atoms": 0.384}, {"formula": "H2O", "space_group": "R-3", "share_of_atoms": 0.321, "formation_energy_eV_per_atom": -1.067, "structure_is_from": "the Materials Project"}, {"formula": "NH3·H2O", "space_group": "Pbca", "share_of_atoms": 0.25, "formation_energy_eV_per_atom": -0.675}, {"formula": "CH4", "space_group": "I-43m", "share_of_atoms": 0.045, "formation_energy_eV_per_atom": -0.258, "structure_is_from": "the Materials Project"}], "energy_above_that_mixture_meV_per_atom": 156}, "structure": {"cell": {"a": 5.563, "b": 9.214, "c": 10.993, "alpha": 117.03, "beta": 95.55, "gamma": 86.04}, "sites": [["C", "2i", 0.0051, 0.1456, 0.3899], ["C", "2i", 0.1336, 0.6402, 0.8349], ["C", "2i", 0.1485, 0.7786, 0.9568], ["C", "2i", 0.2013, 0.8695, 0.5383], ["C", "2i", 0.2015, 0.7472, 0.388], ["C", "2i", 0.296, 0.6086, 0.7332], ["C", "2i", 0.3267, 0.894, 0.9824], ["C", "2i", 0.4098, 0.7788, 0.3244], ["C", "2i", 0.4414, 0.6572, 0.1794], ["C", "2i", 0.4732, 0.7153, 0.755], ["C", "2i", 0.4916, 0.8617, 0.8791], ["H", "2i", -0.0027, 0.5529, 0.817], ["H", "2i", 0.0259, 0.8023, 0.0351], ["H", "2i", 0.0301, 0.7532, 0.3324], ["H", "2i", 0.1316, 0.0547, 0.2103], ["H", "2i", 0.1948, 0.995, 0.5518], ["H", "2i", 0.2196, 0.6238, 0.3789], ["H", "2i", 0.2775, 0.4975, 0.6376], ["H", "2i", 0.3456, 0.4099, 0.9649], ["H", "2i", 0.3697, 0.8591, 0.5944], ["H", "2i", 0.3904, 0.8992, 0.3268], ["H", "2i", 0.3996, 0.3063, 0.3207], ["H", "2i", 0.4191, 0.2203, 0.6169], ["O", "2i", 0.0094, 0.9565, 0.7422], ["O", "2i", 0.1707, 0.2392, 0.4472], ["O", "2i", 0.3007, 0.5462, 0.1128], ["O", "2i", 0.3652, 0.32, 0.8688], ["N", "2i", 0.3397, 0.0312, 0.1008]], "relaxed_in": "r²SCAN+rVV10", "before_relaxation": {"source": "a measured one from the Crystallography Open Database", "space_group": "P-1", "cell": {"a": 5.676, "b": 9.997, "c": 10.866, "alpha": 116.61, "beta": 95.12, "gamma": 90.04}, "sites": [["C", "2i", 0.0034, 0.1566, 0.3986], ["C", "2i", 0.1297, 0.6588, 0.8512], ["C", "2i", 0.146, 0.7914, 0.966], ["C", "2i", 0.2003, 0.8613, 0.5304], ["C", "2i", 0.2078, 0.7413, 0.3838], ["C", "2i", 0.2912, 0.6249, 0.7495], ["C", "2i", 0.3267, 0.9011, 0.9876], ["C", "2i", 0.4091, 0.7727, 0.3177], ["C", "2i", 0.4451, 0.6543, 0.1781], ["C", "2i", 0.4661, 0.7257, 0.7669], ["C", "2i", 0.4881, 0.8671, 0.8848], ["H", "2i", 0.0108, 0.5883, 0.8384], ["H", "2i", 0.0389, 0.8114, 0.0315], ["H", "2i", 0.0593, 0.7366, 0.33], ["H", "2i", 0.126, 0.057, 0.224], ["H", "2i", 0.193, 0.9578, 0.5295], ["H", "2i", 0.2264, 0.6449, 0.3839], ["H", "2i", 0.2766, 0.5331, 0.6707], ["H", "2i", 0.34, 0.405, 0.96], ["H", "2i", 0.3466, 0.8619, 0.5841], ["H", "2i", 0.3815, 0.8654, 0.3117], ["H", "2i", 0.4271, 0.2981, 0.2993], ["H", "2i", 0.446, 0.2119, 0.6221], ["O", "2i", 0.0049, 0.948, 0.7306], ["O", "2i", 0.1572, 0.2522, 0.4516], ["O", "2i", 0.3107, 0.5445, 0.1147], ["O", "2i", 0.3662, 0.3222, 0.8712], ["N", "2i", 0.3408, 0.0332, 0.1007]]}}, "measured": ["Measured at 295 K: a = 5.676 Å, b = 9.997 Å, c = 10.866 Å, α = 116.61°, β = 95.12° and γ = 90.04° (Batchelor et al., Journal of Materials Chemistry, 2000; COD 7204922). The relaxed volume is 8.9% smaller. In the measured cell, the relaxed fractional coordinates put every atom but H within 0.20 Å of its measured place, and every H within 0.38 Å. A measured place of H is often rough, above all where it was found with X-rays, which hardly see H and put it too near the atom that it is bonded to."], "notes_on_the_results": {"notes": ["DFT reaches this structure both by itself and after a learned potential has taken the relaxation's first steps. No distortion of lower symmetry was looked for, except any that an order of spins or orbitals brings, so the crystal may be unstable against one.", "Its volume ends 9% smaller and its cell's b ends 8% shorter than in the measured structure from which it began. The calculation leaves out thermal and zero-point expansion.", "The strongest bonds, judged by their lengths, form separate C₁₂H₈N₂ and C₅H₈O₄ groups, and the shortest contact between those is H–O at 1.57 Å. That joins two of one kind of part, and not parts of different kinds. Between atoms other than H it is O–O at 2.58 Å.", "No moments survive from a start with parallel spins.", "The band gap is direct, at Γ. The conduction bands are as low at the zone-boundary point k = (0, 0, 0.5), to within 0.01 eV. Here k is in the reciprocal axes of the conventional cell."]}, "run_times": {"relaxation_and_ground_state": ["The learned potential PET-MAD, first guess at the structure, which DFT may not use (56 atoms): 44 s on 4 vCPUs (AMD EPYC).", "r²SCAN+rVV10 single point, 2 runs (56 atoms, spin-polarised): 13 s (16 k-points) and 18 s (24 k-points) on 16 vCPUs.", "r²SCAN+rVV10 relaxation, 5 runs (56 atoms): from 17 s (24 k-points, 2 steps) to 40 s (16 k-points, 16 steps) on 16 vCPUs (Intel Xeon), summing to 2.2 min.", "r²SCAN+rVV10 single point with band energies, 2 runs (56 atoms, 24 k-points): 12 s (bands at 31 k-points) and 22 s (bands at 93 k-points) on 16 vCPUs (Intel Xeon).", "Together these used 56 vCPU-minutes."]}}